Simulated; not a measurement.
{"formula": "Fe3CoGa", "space_group": "Cm", "property": "relaxed structure and formation energy", "method": {"name": "r²SCAN", "program": "dft", "known_error": "On magnetic metals in our tests, it missed measured formation enthalpies by 0.08 eV per atom and volumes by 2% on average. Its competing phases and elements may have used one too. Put on one zero, their energies agreed within 0.13 meV per atom in nine of ten, but about one magnetic run in fifty ended in another state."}, "notes": ["A learned potential took the relaxation's first steps, and DFT finished it. No distortion of lower symmetry was looked for, except any that an order of spins or orbitals brings, so the crystal may be unstable against one.", "The hull is built from a list of measured and predicted phases of these elements, in the same method. Most of those were relaxed by a learned potential and then loosely by DFT, which in a few left the potential's cell as it was.", "In our tests the cohesive energies of 22 transition metals missed by 0.4 eV per atom on average, and a compound carries its elements' errors in proportion.", "The states at the Fermi level are averaged over about 0.1 eV.", "A label such as Fe1 counts that element's sites, in the structure's order.", "The formation energy is relative to ferromagnetic bcc Fe, ferromagnetic fcc Co (lower in r²SCAN than its usual form) and α-Ga.", "Our list of phases has no other structure of this formula, so none was compared.", "r²SCAN puts the magnetic metals Cr, Fe and Co too low in energy beside many of their compounds, so one that has been made can seem unstable, most of all where that element is among its competing phases. In our tests, the formation energies of CoSb, Co₂P, Zr₂Co, HfCo₂, FeGe, FeSi and Cr₃Si lay about 0.1 to 0.2 eV per atom above measured ones, but those of Pt's alloys with Cr or Fe (CrPt₃, FePt, FePt₃ and Fe₃Pt) lay about as far below.", "r²SCAN can give a metal moments that are too large, or that the real one lacks, and can choose the wrong order."], "structure": {"cell": {"a": 11.75, "b": 4.123, "c": 5.017, "beta": 100.32}, "sites": [["Fe", "2a", 0, 0, 0], ["Fe", "2a", 0.0096, 0, 0.5051], ["Fe", "2a", 0.2008, 0, 0.3994], ["Fe", "2a", 0.2046, 0, 0.9035], ["Fe", "2a", 0.4072, 0, 0.7891], ["Fe", "2a", 0.6092, 0, 0.1962], ["Co", "2a", 0.5982, 0, 0.6956], ["Co", "2a", 0.8002, 0, 0.0941], ["Ga", "2a", 0.4038, 0, 0.2786], ["Ga", "2a", 0.7993, 0, 0.6061]], "relaxed_in": "r²SCAN", "before_relaxation": {"source": "a calculated one from the Alexandria database", "space_group": "Cm", "cell": {"a": 11.862, "b": 4.054, "c": 4.989, "beta": 98.6}, "sites": [["Fe", "2a", 0, 0, 0], ["Fe", "2a", 0.0047, 0, 0.5049], ["Fe", "2a", 0.1959, 0, 0.394], ["Fe", "2a", 0.2011, 0, 0.8993], ["Fe", "2a", 0.405, 0, 0.7889], ["Fe", "2a", 0.6042, 0, 0.1999], ["Co", "2a", 0.5977, 0, 0.7006], ["Co", "2a", 0.7963, 0, 0.0902], ["Ga", "2a", 0.4001, 0, 0.279], ["Ga", "2a", 0.7967, 0, 0.6018]]}}, "values": {"formation_energy_eV_per_atom": -0.116, "energy_above_hull_meV_per_atom": 57, "cohesive_energy_eV_per_atom": 4.43, "band_gap_eV": 0.0, "states_at_fermi_level_per_eV_per_atom": 0.44, "unenhanced_sommerfeld_coefficient_mJ_per_K2_per_mol_of_atoms": 1.05, "density_g_per_cm3": 8.23, "volume_Å3_per_atom": 11.96, "magnetic_order": "ferromagnetic", "kind_of_order_is_decided_in_this_method": true, "net_moment_μB_per_formula_unit": 9.53, "dimensions_of_bonding": 3, "is_polar": true, "nearest_neighbours_Å": {"Fe–Co": 2.37, "Fe–Fe": 2.4, "Co–Ga": 2.45, "Fe–Ga": 2.46}, "neighbours": {"Fe1": "3 Co (1 at 2.48 and 2 at 2.92 Å), 8 Fe at 2.48 to 2.81 Å and 3 Ga (1 at 2.79 and 2 at 2.84 Å)", "Fe2": "8 Fe at 2.40 to 2.94 Å, 3 Co (2 at 2.43 and 1 at 2.91 Å) and 3 Ga (2 at 2.57 and 1 at 2.61 Å)", "Fe3": "7 Fe at 2.40 to 2.83 Å and 3 Ga (2 at 2.50 and 1 at 2.56 Å)", "Fe4": "4 Co (2 at 2.46 and 2 at 2.54 Å), 7 Fe at 2.50 to 2.87 Å and 3 Ga (1 at 2.73 and 2 at 2.88 Å)", "Fe5": "1 Co at 2.37 Å, 4 Ga (1 at 2.46, 2 at 2.51 and 1 at 2.55 Å) and 7 Fe at 2.48 to 2.89 Å", "Fe6": "3 Co (1 at 2.39, 1 at 2.49 and 1 at 2.53 Å), 9 Fe (4 at 2.46 to 2.53 and 5 at 2.84 to 2.94 Å) and 2 Ga at 2.52 and 2.75 Å", "Co1": "11 Fe (7 at 2.37 to 2.54 and 4 at 2.92 Å), 2 Ga at 2.48 and 2.81 Å and 1 Co at 2.82 Å", "Co2": "9 Fe (4 at 2.39 to 2.48 and 5 at 2.91 to 2.98 Å), 4 Ga (1 at 2.45, 2 at 2.49 and 1 at 2.57 Å) and 1 Co at 2.82 Å", "Ga1": "9 Fe at 2.46 to 2.84 Å and 3 Co (2 at 2.49 and 1 at 2.81 Å)", "Ga2": "3 Co (1 at 2.45, 1 at 2.48 and 1 at 2.57 Å) and 9 Fe at 2.50 to 2.88 Å"}, "shortest_distances_of_other_pairs_Å": {"Ga–Ga": 3.03}, "lowest_mixture_of_other_formulas": [{"formula": "Fe3Ga", "space_group": "Pm-3m", "share_of_atoms": 0.588, "formation_energy_eV_per_atom": -0.126, "structure_is_from": "the Materials Project"}, {"formula": "Fe2Co3Ga", "space_group": "P-3m1", "share_of_atoms": 0.318, "formation_energy_eV_per_atom": -0.25, "structure_is_from": "Alexandria"}, {"formula": "Fe9Co7", "space_group": "Pm-3m", "share_of_atoms": 0.094, "formation_energy_eV_per_atom": -0.205, "structure_is_from": "the Materials Project"}], "energy_above_that_mixture_meV_per_atom": 57}, "run_times": {"relaxation_and_ground_state": ["The learned potential PET-OMat, first guess at the structure, which DFT may not use (10 atoms): 9 s on 4 vCPUs (AMD EPYC).", "r²SCAN single point, 29 runs: from 28 s (10 atoms, 100 k-points, spin-polarised) to 3.6 min (20 atoms, 384 k-points, spin-polarised) on 4 vCPUs, summing to 39 min.", "r²SCAN relaxation, 2 runs (spin-polarised): 26 s (10 atoms, 360 k-points, 6 steps) and 46 s (20 atoms, 168 k-points, 7 steps) on 16 vCPUs (AMD EPYC).", "r²SCAN relaxation (10 atoms, 360 k-points, spin-polarised, 8 steps): 3.4 min on 4 vCPUs (Intel Xeon 6975P-C).", "r²SCAN single point, with its SCF unconverged, 20 runs (spin-polarised, light settings): from 8.3 min (10 atoms, 420 k-points) to 24 min (20 atoms, 200 k-points) on 4 vCPUs, summing to 4.7 h.", "r²SCAN single point, 14 runs (spin-polarised, light settings): from 95 s (10 atoms, 420 k-points) to 14 min (20 atoms, 200 k-points) on 16 vCPUs, summing to 57 min.", "r²SCAN single point, 6 runs (spin-polarised, light settings): from 59 s (10 atoms, 420 k-points) to 2.0 min (20 atoms, 200 k-points) on one H100 GPU, summing to 8.6 min.", "r²SCAN single point, 3 runs (10 atoms, 420 k-points, spin-polarised, light settings): 8.0 to 9.7 min each on 4 vCPUs (Intel Xeon Platinum 8259CL), summing to 27 min.", "r²SCAN single point with band energies, 2 runs (10 atoms, 800 k-points, spin-polarised): 42 s (bands at 275 k-points) and 71 s (bands at 276 k-points) on 16 vCPUs (AMD EPYC).", "Together these used 39 vCPU-hours and 8.6 min of an H100."]}}